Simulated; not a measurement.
{"formula": "Sc3FeAl3Si2", "space_group": "P-62m", "property": "plasma frequency and Fermi velocity", "method": {"name": "r²SCAN", "program": "The DFT code and BoltzTraP2 26.3.1", "known_error": "In our tests on 28 metals, its plasma frequencies missed the measured ones by 13% in the median and were mostly too high, most of all in the magnets Fe and FeSn, at 1.7 and 2.6 times the measured."}, "notes": ["BoltzTraP2 interpolated the bands from 168 irreducible k-points. The sums over the Fermi surface are at 300 K, without spin–orbit coupling. The plasma frequency is Drude's, unscreened. All electrons are taken to have one mean free path λ, which isn't calculated. Correlations that make electrons heavier are left out.", "These are the figures of the magnetic order that is given, and can change much with that order.", "The remaining notes are on the crystal's structure and ground state.", "r²SCAN can give a metal moments that are too large, or that the real one lacks, and can choose the wrong order."], "caution": "Some of these results are doubtful; see the notes after them.", "structure": {"cell": {"a": 6.581, "c": 3.992}, "sites": [["Sc", "3f", 0.4143, 0, 0], ["Fe", "1a", 0, 0, 0], ["Al", "3g", 0.7647, 0, 0.5], ["Si", "2d", "1/3", "2/3", 0.5]], "relaxed_in": "r²SCAN", "starting_structure": "a calculated one from the Open Quantum Materials Database"}, "values": {"plasma_frequency_eV": 0.93, "rms_fermi_velocity_1e5_m_per_s": 1.5, "resistivity_times_mean_free_path_1e-16_ohm_m2": 99.9, "lowest_plasma_frequency_eV": 0.83, "highest_plasma_frequency_eV": 1.11, "resistivity_times_mean_free_path_along_best_axis_1e-16_ohm_m2": 69.0, "resistivity_times_mean_free_path_along_worst_axis_1e-16_ohm_m2": 129}, "ground_state": {"method": "r²SCAN", "program": "dft", "energy_above_hull_meV_per_atom": 0, "magnetic_order": "antiferromagnetic"}, "notes_on_the_results": {"notes": ["The plasma frequency is 0.83 eV in the ab plane and 1.11 along c, with a root mean square of 0.93. On their own k-mesh, these sums have 0.25 states per eV and atom at the Fermi level.", "The resistivity times λ is 129 × 10⁻¹⁶ Ω m² in the ab plane and 69.0 along c, with a harmonic mean of 99.9.", "In this method it has few carriers, whose number rests on a slight overlap of the bands, so these figures are only rough."]}, "run_times": {"this_property": ["r²SCAN single point with band energies, 5 runs (18 atoms, 448 k-points, spin-polarised): from 21 s (bands at 32 k-points) to 88 s (bands at 320 k-points) on 16 vCPUs (AMD EPYC), summing to 4.2 min.", "BoltzTraP2, band interpolation and Boltzmann transport, 3 runs (18 atoms, 16 bands): from 5 s (32 irreducible k-points) to 5 s (168 irreducible k-points) on 4 vCPUs (AMD EPYC), summing to 15 s.", "Together these used 69 vCPU-minutes."]}}